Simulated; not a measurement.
{"formula": "TiGeO4", "space_group": "Cmmm", "property": "Bader charges", "method": {"name": "r²SCAN, with Bader's analysis of the density", "program": "our DFT code", "known_error": "In our tests on over 100 crystals, our DFT code's and VASP's mean charges of an element differed by 0.01 e in the median, and by about 0.3 e at most, in perchlorates, where our DFT code's match a calculation with all the electrons."}, "notes": ["Sites are numbered by element in the order of the structure's list, and are given only where an element's atoms differ by 0.05 e or more.", "A Bader charge is not an oxidation state: in a salt it's usually smaller, and in an alloy it also counts how the atoms share the space.", "Our own script averages the atoms' charges, and gives any maximum of the density on a bond between two like atoms of a non-metal or metalloid to those atoms.", "The remaining notes are on the crystal's structure and ground state.", "The gap in r²SCAN is typically 20 to 30% too narrow, by our tests."], "values": {"mean_charges_e": {"Ti": 2.38, "Ge": 2.57, "O": -1.24}, "charges_of_unlike_sites_e": {"O1": -1.21, "O2": -1.26}, "mean_basin_volumes_Å3": {"Ti": 6.7, "Ge": 6.1, "O": 11.6}}, "structure": {"cell": {"a": 6.384, "b": 6.42, "c": 2.894}, "sites": [["Ti", "2a", 0, 0, 0], ["Ge", "2c", 0.5, 0, 0.5], ["O", "4h", 0.2001, 0, 0.5], ["O", "4i", 0, 0.3099, 0]], "relaxed_in": "r²SCAN", "starting_structure": "a calculated one, made by putting other elements into a structure from the Materials Project or the Crystallography Open Database and relaxing it with the learned potential PET-OMat"}, "ground_state": {"method": "r²SCAN", "program": "our DFT code", "energy_above_hull_meV_per_atom": 15, "magnetic_order": "none"}, "run_times": {"this_property": ["Our DFT code, r²SCAN single point with Bader charges (6 atoms, 576 k-points): 7 s on 4 vCPUs (AMD EPYC)."]}}